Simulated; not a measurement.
{"formula": "NiSe2", "space_group": "P-3m1", "property": "plasma frequency and Fermi velocity", "method": {"name": "r²SCAN+rVV10", "program": "The DFT code and BoltzTraP2 26.3.1", "known_error": "In our tests on 28 metals, its plasma frequencies missed the measured ones by 13% in the median and were mostly too high, most of all in the magnets Fe and FeSn, at 1.7 and 2.6 times the measured."}, "notes": ["BoltzTraP2 interpolated the bands from 2823 irreducible k-points. The sums over the Fermi surface are at 300 K, without spin–orbit coupling. The plasma frequency is Drude's, unscreened. All electrons are taken to have one mean free path λ, which isn't calculated. Correlations that make electrons heavier are left out."], "caution": "The crystal's structure or ground state is in some doubt; see the notes after the results.", "values": {"plasma_frequency_eV": 4.42, "rms_fermi_velocity_1e5_m_per_s": 5.68, "resistivity_times_mean_free_path_1e-16_ohm_m2": 15.0, "lowest_plasma_frequency_eV": 4.33, "highest_plasma_frequency_eV": 4.47, "resistivity_times_mean_free_path_along_best_axis_1e-16_ohm_m2": 14.9, "resistivity_times_mean_free_path_along_worst_axis_1e-16_ohm_m2": 15.1}, "structure": {"cell": {"a": 3.545, "c": 4.973}, "sites": [["Ni", "1a", 0, 0, 0], ["Se", "2d", "1/3", "2/3", 0.2454]], "relaxed_in": "r²SCAN+rVV10", "starting_structure": "a calculated one from the Alexandria database"}, "ground_state": {"method": "r²SCAN+rVV10", "program": "dft", "energy_above_hull_meV_per_atom": 5, "magnetic_order": "none"}, "notes_on_the_results": {"notes": ["The plasma frequency is 4.47 eV in the ab plane and 4.33 along c, with a root mean square of 4.42. On their own k-mesh, these sums have 0.42 states per eV and atom at the Fermi level.", "The resistivity times λ is 15.1 × 10⁻¹⁶ Ω m² in the ab plane and 14.9 along c, with a harmonic mean of 15.0.", "The remaining notes are on the crystal's structure and ground state.", "The crystal's relaxation began in space group C2/m with 3 atoms in the primitive cell, and ended within 0.03 Å of the higher symmetry of space group P-3m1.", "The crystal lies 5 meV per atom above another structure of this formula, a measured one (COD 1537617) in space group Pa-3."]}, "run_times": {"this_property": ["r²SCAN+rVV10 single point with band energies, 3 runs (3 atoms, 768 k-points): from 10 s (bands at 371 k-points) to 15 s (bands at 320 k-points) on 4 vCPUs, summing to 39 s.", "r²SCAN+rVV10 single point with band energies, 2 runs (3 atoms, 768 k-points): 8 s (bands at 1,014 k-points) and 10 s (bands at 2,823 k-points) on 16 vCPUs (Intel Xeon).", "BoltzTraP2, band interpolation and Boltzmann transport, 3 runs (3 atoms, 5 bands): from 14 s (371 irreducible k-points) to 48 s (2,823 irreducible k-points) on 4 vCPUs (Intel Xeon), summing to 76 s.", "Together these used 12 vCPU-minutes."]}}